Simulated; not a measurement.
{"formula": "Rb3Dy2HoS6", "space_group": "C2/m", "property": "relaxed structure and formation energy", "method": {"name": "r²SCAN+rVV10", "program": "our DFT code"}, "notes": ["A learned potential took the relaxation's first steps, and DFT finished it. No distortion of lower symmetry was looked for, except any that an order of spins or orbitals brings, so the crystal may be unstable against one.", "The hull is built from a list of measured and predicted phases of these elements, in the same method. Most of those were relaxed by a learned potential and then loosely by DFT, which in a few left the potential's cell as it was.", "A label such as Rb1 counts that element's sites, in the structure's order.", "The formation energy is relative to bcc Rb, hcp Dy (taken without spin, though weak 5d moments would lower that metal by about 20 meV per atom in r²SCAN with 4f frozen), hcp Ho (taken without spin, though weak 5d moments would lower that metal by about 20 meV per atom in r²SCAN with 4f frozen) and orthorhombic S₈.", "Our list of phases has no other structure of this formula, so none was compared.", "Dy and Ho are calculated as trivalent, with their 4f electrons held in the core, so those moments and levels are left out. Their PAW files are pslibrary's, regenerated with an added f projector that was set by agreement with VASP.", "Holding 4f in the core leaves false steps in formation energy from one lanthanide to the next. The energy above the hull mostly cancels these steps. A frozen 4f shell overstates the lanthanides' contraction. In our r²SCAN tests against measured cells, insulators' volumes were typically 2% too large with Pr or Nd and 1 to 2% too small with Dy to Tm, against 0.5% too large with Y, La or Lu.", "The gap in r²SCAN+rVV10 is usually too narrow, but the 4f levels that are left out, above all Pr's and Tb's, can really lie inside a wide gap, and make the real one narrower still."], "structure": {"cell": {"a": 6.979, "b": 12.087, "c": 7.956, "beta": 107.01}, "sites": [["Rb", "2a", 0, 0, 0], ["Rb", "4g", 0, 0.3331, 0], ["Dy", "4h", 0, 0.1666, 0.5], ["Ho", "2d", 0, 0.5, 0.5], ["S", "4i", 0.2324, 0, 0.6935], ["S", "8j", 0.2306, 0.3339, 0.6934]], "relaxed_in": "r²SCAN+rVV10", "before_relaxation": {"source": "a calculated one from the Alexandria database", "space_group": "C2/m", "cell": {"a": 7.056, "b": 12.221, "c": 8.04, "beta": 107.01}, "sites": [["Rb", "2a", 0, 0, 0], ["Rb", "4g", 0, 0.3331, 0], ["Dy", "4h", 0, 0.1666, 0.5], ["Ho", "2d", 0, 0.5, 0.5], ["S", "4i", 0.2316, 0, 0.6916], ["S", "8j", 0.23, 0.3339, 0.6915]]}}, "values": {"formation_energy_eV_per_atom": -2.182, "energy_above_hull_meV_per_atom": 0, "band_gap_eV": 2.6, "gap_is_direct": false, "least_direct_gap_eV": 2.99, "density_g_per_cm3": 4.86, "volume_Å3_per_atom": 26.74, "magnetic_order_without_4f_moments": "none", "dimensions_of_bonding": 3, "is_polar": false, "nearest_neighbours_Å": {"Ho–S": 2.75, "Dy–S": 2.76, "Rb–S": 3.29}, "neighbours": {"Rb1": "6 S (4 at 3.29 and 2 at 3.30 Å) [RbS₆ octahedron, angles 75 to 105°]", "Rb2": "6 S (4 at 3.29 and 2 at 3.30 Å) [RbS₆ octahedron, angles 75 to 105°]", "Dy": "6 S at 2.76 Å [DyS₆ octahedron, angles 86 to 94°]", "Ho": "6 S at 2.75 Å [HoS₆ octahedron, angles 86 to 94°]", "S1": "1 Ho at 2.75 Å, 2 Dy at 2.76 Å and 3 Rb (2 at 3.29 and 1 at 3.30 Å)", "S2": "1 Ho at 2.75 Å, 2 Dy at 2.76 Å and 3 Rb (2 at 3.29 and 1 at 3.30 Å)"}, "lowest_mixture_of_other_formulas": [{"formula": "RbDyS2", "space_group": "R-3m", "share_of_atoms": 0.667, "formation_energy_eV_per_atom": -2.182, "structure_is_from": "the Materials Project"}, {"formula": "RbHoS2", "space_group": "R-3m", "share_of_atoms": 0.333, "formation_energy_eV_per_atom": -2.183, "structure_is_from": "the Materials Project"}], "energy_above_that_mixture_meV_per_atom": 0}, "notes_on_the_results": {"notes": ["Through its 6 S, Dy shares edges with 3 Dy and 3 Ho. Through its 6 S, Ho shares edges with 6 Dy. That count leaves out Rb.", "No moments survive from a start with parallel spins.", "The band gap is indirect, from Γ to the zone-boundary point k = (0, 1, 0). The least direct gap lies at a point near k = (0.5, 0.39, −0.5). Here k is in the reciprocal axes of the conventional cell."], "on_the_method": {"known_error": "On compounds with a large volume per atom in our tests, it missed measured formation enthalpies by 0.06 eV per atom and volumes by 1.7% on average. Its competing phases and elements may have used any of our builds. Put on one zero, their energies agreed within 0.13 meV per atom in nine of ten, but about one magnetic run in fifty ended in another state."}}, "run_times": {"relaxation_and_ground_state": ["The learned potential PET-OMat, first guess at the structure, which DFT may not use (12 atoms): 11 s on 4 vCPUs (AMD EPYC).", "Our DFT code, r²SCAN+rVV10 single point (12 atoms, 30 k-points, spin-polarised): 26 s on 4 vCPUs (Intel Xeon).", "Our DFT code, r²SCAN+rVV10 single point (12 atoms, 135 k-points): 9 s on 16 vCPUs (Intel Xeon).", "Our DFT code, r²SCAN+rVV10 relaxation (12 atoms, 30 k-points, 5 steps): 9 s on 16 vCPUs (Intel Xeon).", "Our DFT code, r²SCAN+rVV10 single point with band energies, 2 runs (12 atoms, 30 k-points): 13 s (bands at 77 k-points) and 13 s (bands at 34 k-points) on 16 vCPUs (Intel Xeon).", "Our DFT code, r²SCAN+rVV10 single point with band energies (12 atoms, 30 k-points, bands at 18 k-points): 19 s on 4 vCPUs (Intel Xeon).", "Together these used 15 vCPU-minutes."]}}